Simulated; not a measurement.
{"material": "P6₃/mmc MnAs(10-10) on P4/mmm TiAlN₂(001) [rock salt (100)]", "family": "joints between two conductors", "design": {"substrate": "TiAlN2", "film": "MnAs", "fit": 1}, "method": "One abrupt interface between two stoichiometric slabs in vacuum, at 0 K, with the film strained to the substrate. Indices are on the axes of each space group's standard setting. Each crystal was relaxed beforehand in r²SCAN+rVV10 in VASP. The learned potential PET-MAD ranked its faces and endings, and with D3 chose the arrangement, and but for magnetic metals and some other magnets set the film's thinning and inner displacements and each slab's far face, which DFT holds as they are. r²SCAN+rVV10 in our DFT code (PAW, 480 eV, dipole correction) relaxed up to 6 Å on each side of the interface, and the same atoms of each slab alone, for up to three pairs of endings. The values are those of the pair with the highest work of separation less the cost of its two cuts, which is the potential's less what the bare slabs gain in DFT.", "check_against_measurements": {"summary": "The works were compared with published values for 30 pairs. The 6 pairs of solid elements, whose values rest on estimated surface energies, were 0.27 J/m² off (root mean square), but the 24 of a metal on a carbide, nitride or boride, mostly measured as liquid drops and then raised by 28% (the median by which the solid metals' calculated surface energies exceed their liquids' measured surface tensions), were 1.3 J/m² too high on average, and their differences hardly beat predicting none (1.15 against 1.26 J/m²). The work functions of 41 faces, nearly all of elements, were 0.31 eV off, and 0.11 eV too low on average. Works between other compounds, and the distance, are unchecked. About a fifth of the library was added after this comparison: most of its magnets, ordered alloys and semimetals, every crystal of over 24 atoms, and those with Pr, Nd or a noble gas.", "properties": {"work of separation": {"bar": "missed, with an error in a change of 1.18 J/m², against a bar of 0.45 and 1.44 for predicting no change", "least_change_taken_as_resolved": "1.45 J/m²"}, "contact potential": {"bar": "missed, with an error in a change of 0.41 eV, against a bar of 0.30 and 0.82 for predicting no change", "least_change_taken_as_resolved": "0.45 eV"}}}, "warnings": ["r²SCAN often makes a magnetic metal's moments too large, as it may MnAs's.", "Under this face, TiAlN₂'s ordered cell has planes with unlike shares of Al and Ti, where a random alloy's are alike. So its bare levels and the values belong to this ordering and ending, and needn't be the alloy's.", "TiAlN₂ is a small ordered cell, which stands for a crystal whose mixed atoms are usually disordered.", "Nothing tests how far the two crystals would react in time, or whether this interface could be grown. Other faces, endings or oxygen contents can give very different values."], "substrate": {"formula": "TiAlN2", "space_group": "P4/mmm", "lattice_lengths_A": [2.923, 2.923, 4.207], "face": "(001)", "cells_in_the_ending": 1, "outer_planes_before_relaxing": "TiN, AlN at 2.1 Å", "on_the_relaxed_bare_face": "each element's outermost atom lies at a depth of 0.0 Å for N, 0.0 Å for Ti and 2.1 Å for Al", "bare_work_function_eV": 1.67}, "film": {"formula": "MnAs", "space_group": "P6_3/mmc", "lattice_lengths_A": [3.736, 3.736, 5.686], "face": "(10-10)", "cells_in_the_ending": 1, "outer_planes_before_relaxing": "As, Mn₂ at 1.1 Å, As at 2.2 Å", "on_the_relaxed_bare_face": "each element's outermost atom lies at a depth of 0.0 Å for As and 1.0 Å for Mn", "note": "The lattice lengths are the unstrained crystal's, and the bare levels the strained film's.", "bare_work_function_eV": 4.85}, "fit": "3 cells of MnAs(10-10) on 8 of TiAlN₂(001), with [0001] along [100], in 68.4 Å² and 144 atoms; the film is strained by +4.3% and +2.8% in the plane and −3.9% along its normal", "values": {"work_of_separation_J_per_m2": 1.52, "shortest_distance_across_A": 2.53, "contact_potential_eV": 3.18}, "standard_errors": {}, "definitions": {"work_of_separation_J_per_m2": "The energy to part the interface into two relaxed slabs, with the film still strained.", "shortest_distance_across_A": "The shortest distance between an atom of the substrate and one of the film.", "contact_potential_eV": "The film's work function less the substrate's, on the bare faces that join."}, "search": ["the learned potential PET-MAD, with D3's dispersion, relaxed 32 placings of 2 pairs of endings, and has a work of separation of 1.62 J/m² for this one", "TiAlN₂ ends, before relaxing and in one cell of its face, in TiN, AlN at 2.1 Å", "MnAs ends, before relaxing and in one cell of its face, in As, Mn₂ at 1.1 Å, As at 2.2 Å", "TiAlN₂'s indices are on its ordered cell's axes, and its (001) is the (100) face of its parent rock salt", "the potential has no spin, and was given V in place of Mn", "in the search, magnetic MnAs kept its bulk's structure throughout"], "other_endings": ["in the same DFT with TiAlN₂ ending in AlN, TiN at 2.1 Å, which ranks 0.41 J/m² behind: contact potential +2.23 eV and work of separation 1.09 J/m², with a bare work function of 2.62 eV for TiAlN₂ and As–Al nearest across (its joined cell's furthest atom, of Al, moved 0.37 Å)"], "bonding": "shortest distance across 2.53 Å (As–Ti, the film's atom first); contacts within 1.17 times their covalent radii and 0.7 Å of both atoms' shortest: As–Ti 7.3 per nm² at 2.53–2.83 Å, Mn–Ti 2.9 per nm² at 3.28–3.29 Å", "magnetism": ["bulk MnAs is ferromagnetic, with 3.8 µB on Mn and 3.6 µB for each formula unit, which came lowest from 6 collinear starts in VASP's r²SCAN before it was relaxed, by 61 meV for each magnetic atom; longer and non-collinear orders weren't tried, and the real crystal's may differ", "in our DFT code's spheres, which differ from VASP's, its magnetic atoms nearest the interface have 3.9 µB on Mn, against 3.9 µB on Mn at the bare face; inside the slab they have 3.7 to 3.8 µB on Mn", "with spins started as in the bulk, the joined cell has 91.2 µB, and its parts 91.4"], "moments_of_the_structures_atoms_bohr_magnetons": [0.0, -0.0, 0.0, 0.0, 0.0, -0.0, 0.01, 0.0, 0.0, -0.0, 0.04, 0.01, -0.0, 0.0, -0.0, 0.0, -0.0, 0.0, 0.0, -0.0, -0.0, -0.0, -0.11, 0.0, -0.0, -0.0, 0.0, 0.0, -0.0, -0.0, 0.01, -0.0, -0.0, -0.0, 0.04, 0.0, 0.0, -0.0, -0.03, 0.0, 0.0, 0.0, -0.02, 0.0, 0.0, -0.0, 0.15, 0.01, 0.0, -0.0, -0.0, 0.0, 0.0, -0.0, -0.0, 0.0, 0.0, 0.0, 0.01, 0.01, -0.0, -0.0, 0.0, 0.0, -0.0, -0.0, 0.02, -0.0, -0.0, -0.01, -0.23, 0.0, -0.0, -0.0, -0.0, 0.0, -0.0, -0.0, -0.0, -0.0, -0.0, 0.0, 0.01, 0.0, 0.0, 0.0, 0.01, 0.0, 0.0, -0.0, -0.03, 0.0, 0.0, 0.0, -0.0, 0.01, -0.31, 3.94, 3.94, -0.16, -0.18, 3.74, 3.74, -0.18, -0.17, 3.77, 3.77, -0.17, -0.17, 3.89, 3.89, -0.09, -0.31, 3.94, 3.94, -0.16, -0.18, 3.75, 3.75, -0.18, -0.16, 3.77, 3.77, -0.16, -0.17, 3.89, 3.89, -0.09, -0.31, 3.94, 3.94, -0.16, -0.18, 3.74, 3.74, -0.18, -0.17, 3.75, 3.75, -0.16, -0.17, 3.89, 3.89, -0.1], "structure": {"cell_A": [[5.847, 0.0, 0.0], [0.0, 11.694, 0.0], [0.0, 0.0, 38.4]], "symbols": "Al N Ti N Al N Ti N Al N Ti N Al N Ti N Al N Ti N Al N Ti N Al N Ti N Al N Ti N Al N Ti N Al N Ti N Al N Ti N Al N Ti N Al N Ti N Al N Ti N Al N Ti N Al N Ti N Al N Ti N Al N Ti N Al N Ti N Al N Ti N Al N Ti N Al N Ti N Al N Ti N Al N Ti N As Mn Mn As As Mn Mn As As Mn Mn As As Mn Mn As As Mn Mn As As Mn Mn As As Mn Mn As As Mn Mn As As Mn Mn As As Mn Mn As As Mn Mn As As Mn Mn As", "substrate_atoms": 96, "positions_from_the_learned_potential_A": [[5.85, 0.0, 7.12], [1.46, 1.46, 7.03], [1.46, 1.46, 9.19], [5.85, 11.69, 9.2], [0.0, 0.0, 11.27], [1.46, 1.46, 11.27], [1.46, 1.47, 13.36], [5.85, 0.0, 13.34], [0.01, 0.02, 15.44], [1.46, 1.47, 15.42], [1.46, 1.46, 17.6], [5.84, 0.01, 17.42], [5.85, 2.93, 7.12], [1.46, 4.39, 7.03], [1.46, 4.38, 9.19], [5.85, 2.92, 9.2], [0.0, 2.92, 11.27], [1.46, 4.39, 11.27], [1.46, 4.38, 13.36], [5.85, 2.92, 13.33], [0.03, 2.96, 15.48], [1.46, 4.38, 15.39], [1.46, 4.38, 18.02], [5.82, 2.94, 17.41], [5.85, 5.85, 7.12], [1.46, 7.31, 7.03], [1.46, 7.31, 9.19], [5.85, 5.85, 9.2], [0.0, 5.85, 11.27], [1.46, 7.31, 11.27], [1.46, 7.3, 13.36], [5.85, 5.84, 13.33], [0.03, 5.81, 15.48], [1.46, 7.3, 15.42], [1.46, 7.31, 17.6], [5.82, 5.83, 17.41], [5.85, 8.77, 7.12], [1.46, 10.23, 7.03], [1.46, 10.23, 9.19], [5.85, 8.77, 9.2], [0.0, 8.77, 11.27], [1.46, 10.23, 11.27], [1.46, 10.23, 13.36], [5.85, 8.77, 13.34], [0.01, 8.75, 15.44], [1.46, 10.23, 15.39], [1.47, 10.23, 17.48], [5.84, 8.76, 17.42], [2.92, 0.0, 7.12], [4.38, 1.46, 7.03], [4.38, 1.46, 9.19], [2.92, 11.69, 9.2], [2.92, 0.0, 11.27], [4.39, 1.46, 11.27], [4.39, 1.47, 13.37], [2.93, 0.0, 13.34], [2.92, 0.02, 15.44], [4.38, 1.46, 15.43], [4.39, 1.44, 17.52], [2.93, 0.01, 17.42], [2.92, 2.93, 7.12], [4.38, 4.39, 7.03], [4.38, 4.38, 9.19], [2.92, 2.92, 9.2], [2.92, 2.92, 11.27], [4.39, 4.39, 11.27], [4.39, 4.38, 13.37], [2.93, 2.92, 13.34], [2.9, 2.96, 15.48], [4.39, 4.38, 15.43], [4.39, 4.38, 17.59], [2.95, 2.94, 17.41], [2.92, 5.85, 7.12], [4.38, 7.31, 7.03], [4.38, 7.31, 9.19], [2.92, 5.85, 9.2], [2.92, 5.85, 11.27], [4.39, 7.31, 11.27], [4.39, 7.3, 13.37], [2.93, 5.84, 13.33], [2.9, 5.81, 15.48], [4.39, 7.31, 15.43], [4.39, 7.32, 17.52], [2.95, 5.83, 17.41], [2.92, 8.77, 7.12], [4.38, 10.23, 7.03], [4.38, 10.23, 9.19], [2.92, 8.77, 9.2], [2.92, 8.77, 11.27], [4.39, 10.23, 11.27], [4.39, 10.23, 13.36], [2.93, 8.77, 13.34], [2.92, 8.75, 15.44], [4.39, 10.23, 15.43], [4.39, 10.23, 17.48], [2.93, 8.76, 17.42], [4.37, 0.47, 31.37], [2.91, 2.42, 30.33], [5.84, 2.42, 30.33], [1.45, 4.37, 29.3], [4.37, 2.42, 28.26], [2.91, 0.47, 27.22], [5.84, 0.47, 27.22], [1.45, 2.42, 26.19], [4.37, 0.47, 25.15], [2.91, 2.42, 24.12], [5.84, 2.42, 24.12], [1.45, 4.37, 23.08], [4.37, 2.42, 22.04], [2.91, 0.47, 21.01], [5.84, 0.47, 21.01], [1.45, 2.42, 19.97], [4.37, 4.37, 31.37], [2.91, 6.32, 30.33], [5.84, 6.32, 30.33], [1.45, 8.27, 29.3], [4.37, 6.32, 28.26], [2.91, 4.37, 27.22], [5.84, 4.37, 27.22], [1.45, 6.32, 26.19], [4.37, 4.37, 25.15], [2.91, 6.32, 24.12], [5.84, 6.32, 24.12], [1.45, 8.27, 23.08], [4.37, 6.32, 22.04], [2.91, 4.37, 21.01], [5.84, 4.37, 21.01], [1.45, 6.32, 19.97], [4.37, 8.27, 31.37], [2.91, 10.22, 30.33], [5.84, 10.22, 30.33], [1.45, 0.47, 29.3], [4.37, 10.22, 28.26], [2.91, 8.27, 27.22], [5.84, 8.27, 27.22], [1.45, 10.22, 26.19], [4.37, 8.27, 25.15], [2.91, 10.22, 24.12], [5.84, 10.22, 24.12], [1.45, 0.47, 23.08], [4.37, 10.22, 22.04], [2.91, 8.27, 21.01], [5.84, 8.27, 21.01], [1.45, 10.22, 19.97]], "relaxed_positions_A": [[5.85, 0.0, 7.12], [1.46, 1.46, 7.03], [1.46, 1.46, 9.19], [5.85, 11.69, 9.2], [0.0, 0.0, 11.27], [1.46, 1.46, 11.27], [1.46, 1.46, 13.37], [5.85, 0.0, 13.36], [0.03, 0.01, 15.49], [1.46, 1.47, 15.46], [1.46, 1.48, 17.69], [5.84, 0.02, 17.5], [5.85, 2.93, 7.12], [1.46, 4.39, 7.03], [1.46, 4.38, 9.19], [5.85, 2.92, 9.2], [0.0, 2.92, 11.27], [1.46, 4.39, 11.27], [1.46, 4.39, 13.35], [5.85, 2.92, 13.35], [0.03, 2.97, 15.51], [1.46, 4.38, 15.42], [1.46, 4.38, 18.04], [5.83, 2.94, 17.45], [5.85, 5.85, 7.12], [1.46, 7.31, 7.03], [1.46, 7.31, 9.19], [5.85, 5.85, 9.2], [0.0, 5.85, 11.27], [1.46, 7.31, 11.27], [1.46, 7.31, 13.37], [5.85, 5.85, 13.35], [0.03, 5.8, 15.51], [1.46, 7.3, 15.46], [1.46, 7.29, 17.69], [5.83, 5.83, 17.45], [5.85, 8.77, 7.12], [1.46, 10.23, 7.03], [1.46, 10.23, 9.19], [5.85, 8.77, 9.2], [0.0, 8.77, 11.27], [1.46, 10.23, 11.27], [1.46, 10.23, 13.38], [5.85, 8.77, 13.36], [0.03, 8.76, 15.49], [1.46, 10.23, 15.46], [1.46, 10.23, 17.7], [5.84, 8.75, 17.5], [2.92, 0.0, 7.12], [4.38, 1.46, 7.03], [4.38, 1.46, 9.19], [2.92, 11.69, 9.2], [2.92, 0.0, 11.27], [4.39, 1.46, 11.27], [4.38, 1.46, 13.38], [2.92, 0.0, 13.36], [2.89, 0.01, 15.49], [4.38, 1.45, 15.45], [4.39, 1.47, 17.47], [2.93, 0.02, 17.5], [2.92, 2.93, 7.12], [4.38, 4.39, 7.03], [4.38, 4.38, 9.19], [2.92, 2.92, 9.2], [2.92, 2.92, 11.27], [4.39, 4.39, 11.27], [4.38, 4.39, 13.37], [2.92, 2.92, 13.35], [2.89, 2.97, 15.51], [4.38, 4.38, 15.44], [4.38, 4.38, 17.68], [2.94, 2.94, 17.45], [2.92, 5.85, 7.12], [4.38, 7.31, 7.03], [4.38, 7.31, 9.19], [2.92, 5.85, 9.2], [2.92, 5.85, 11.27], [4.39, 7.31, 11.27], [4.38, 7.31, 13.38], [2.92, 5.85, 13.35], [2.89, 5.8, 15.51], [4.38, 7.32, 15.46], [4.39, 7.3, 17.47], [2.94, 5.83, 17.45], [2.92, 8.77, 7.12], [4.38, 10.23, 7.03], [4.38, 10.23, 9.19], [2.92, 8.77, 9.2], [2.92, 8.77, 11.27], [4.39, 10.23, 11.27], [4.38, 10.23, 13.39], [2.92, 8.77, 13.36], [2.89, 8.76, 15.49], [4.38, 10.23, 15.47], [4.39, 10.23, 17.49], [2.93, 8.75, 17.5], [4.38, 0.48, 31.42], [2.91, 2.43, 30.38], [5.84, 2.43, 30.38], [1.45, 4.38, 29.35], [4.38, 2.43, 28.31], [2.91, 0.48, 27.28], [5.84, 0.48, 27.28], [1.45, 2.43, 26.24], [4.38, 0.48, 25.2], [2.93, 2.45, 24.15], [5.82, 2.45, 24.15], [1.45, 4.38, 23.15], [4.38, 2.44, 21.95], [2.87, 0.5, 21.16], [5.88, 0.49, 21.16], [1.46, 2.43, 20.09], [4.38, 4.38, 31.42], [2.91, 6.33, 30.38], [5.84, 6.33, 30.38], [1.45, 8.27, 29.35], [4.38, 6.33, 28.31], [2.91, 4.38, 27.28], [5.84, 4.38, 27.28], [1.45, 6.33, 26.24], [4.38, 4.38, 25.2], [2.93, 6.3, 24.15], [5.83, 6.3, 24.15], [1.45, 8.26, 23.28], [4.38, 6.32, 21.95], [2.92, 4.38, 20.99], [5.84, 4.38, 20.98], [1.45, 6.33, 20.09], [4.38, 8.27, 31.42], [2.91, 10.22, 30.38], [5.84, 10.22, 30.38], [1.45, 0.48, 29.35], [4.38, 10.22, 28.31], [2.91, 8.27, 27.28], [5.84, 8.27, 27.28], [1.45, 10.22, 26.24], [4.38, 8.27, 25.2], [2.93, 10.22, 24.16], [5.82, 10.22, 24.16], [1.45, 0.49, 23.28], [4.38, 10.22, 21.97], [2.87, 8.26, 21.15], [5.88, 8.26, 21.15], [1.45, 10.22, 20.22]], "largest_force_eV_per_A": 0.045}, "run_times": ["structure search with the learned potential PET-MAD and D3 (144 atoms): 205 s on 16 vCPUs (AMD EPYC).", "r²SCAN+rVV10 relaxation of a slab in our DFT code, 5 runs (48 to 144 atoms): 104 to 2,479 s each on 16 vCPUs (AMD EPYC, Intel Xeon).", "r²SCAN+rVV10 single point of a slab in our DFT code, 2 runs (144 atoms): 417 to 530 s each on 60 vCPUs (AMD EPYC, Intel Xeon).", "r²SCAN+rVV10 single point of a slab in our DFT code, 3 runs (48 to 96 atoms): 76 to 107 s each on 16 vCPUs (AMD EPYC)."]}